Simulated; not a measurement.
{"formula": "InSnF4", "space_group": "P-1", "property": "orbital make-up of the electronic states", "method": {"name": "r²SCAN, with Löwdin's projections of the states", "program": "our DFT code", "known_error": "In our tests on 61 crystals, our DFT code and VASP agreed within 0.05 eV on a centre and 1 point on a share nine times in ten, but another choice of orbitals often changes a share by 10 to 60% of itself, and typically moves a centre by 0.1 eV, or by 0.3 for an early metal's d and 0.7 for a metal's p."}, "notes": ["Our DFT code projects the states on free atoms' orbitals, made orthogonal by Löwdin's method, and our own script averages over energy, so counts and shares are approximate.", "A shell's centre is the mean energy of the middle 80% of its filled states, over all its element's atoms, and its marks are the means around their 10% and 90% points. Its count includes its share of the bonds, so a formally empty shell has one too.", "What a shell has below the lowest energy that is counted, as in the 2s bands of N, O and F, is left out, so its count can be short.", "Energies are from the valence-band top, and states are counted down to −12 eV, or −17 for In 5s and Sn 5s. A shell may have gaps between its marks, so its centre is a mean and needn't be a level. Weight in a distant band can pull a mark far out, and the centre too.", "The shares of the highest filled and the lowest empty state are means over any states that are degenerate with them. Those within 0.3 eV can differ, since a flatter band nearby can outweigh that state.", "The rest of the states lies in shells that aren't named, such as most elements' outer s, or in no orbital, as between the atoms.", "These states are calculated without spin–orbit coupling, which would split In 5p and Sn 5p.", "The remaining notes are on the crystal's structure and ground state.", "The gap of a halide in r²SCAN is typically 25 to 35% too narrow, by our tests."], "values": {"filled_shells": {"In 5s": {"electrons_per_atom": 1.7, "centre_eV": -1.7, "lower_mark_eV": -6.0, "upper_mark_eV": -0.3}, "In 5p": {"electrons_per_atom": 0.6, "centre_eV": -3.33, "lower_mark_eV": -6.1, "upper_mark_eV": -0.5}, "Sn 5s": {"electrons_per_atom": 1.2, "centre_eV": -5.49, "lower_mark_eV": -9.3, "upper_mark_eV": -1.2}, "Sn 5p": {"electrons_per_atom": 0.7, "centre_eV": -6.22, "lower_mark_eV": -7.3, "upper_mark_eV": -3.6}, "F 2p": {"electrons_per_atom": 5.6, "centre_eV": -5.18, "lower_mark_eV": -7.1, "upper_mark_eV": -4.0}}, "shares_within_0.3_eV_of_the_valence_band_top_percent": {"In 5s": 71, "F 2p": 15, "In 5p": 11, "Sn 5p": 1, "Sn 5s": 1, "the rest": 1}, "shares_within_0.3_eV_of_the_conduction_band_bottom_percent": {"Sn 5s": 29, "Sn 5p": 25, "In 5p": 18, "F 2p": 17, "In 5s": 3, "the rest": 9}, "shares_of_the_highest_filled_state_percent": {"In 5s": 74, "F 2p": 16, "In 5p": 9, "Sn 5s": 1, "the rest": 1}, "shares_of_the_lowest_empty_state_percent": {"Sn 5p": 30, "Sn 5s": 27, "F 2p": 16, "In 5p": 14, "In 5s": 4, "the rest": 9}}, "structure": {"cell": {"a": 5.456, "b": 6.202, "c": 7.318, "alpha": 108.04, "beta": 109.9, "gamma": 89.62}, "sites": [["In", "2i", 0.2447, 0.7127, 0.499], ["Sn", "1a", 0, 0, 0], ["Sn", "1e", 0.5, 0.5, 0], ["F", "2i", 0.023, 0.9467, 0.7265], ["F", "2i", 0.1803, 0.4693, 0.6807], ["F", "2i", 0.1921, 0.3083, 0.0917], ["F", "2i", 0.3374, 0.8709, 0.0871]], "relaxed_in": "r²SCAN", "starting_structure": "a calculated one from the Alexandria database"}, "ground_state": {"method": "r²SCAN", "program": "our DFT code", "energy_above_hull_meV_per_atom": 139, "magnetic_order": "none"}, "run_times": {"this_property": ["Our DFT code, r²SCAN single point with density of states (12 atoms, 100 k-points, 990-point k-mesh for the density of states): 34 s on 16 vCPUs (AMD EPYC)."]}}